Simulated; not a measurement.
{"formula": "Pd5CuZn4", "space_group": "P4/mmm", "property": "electric field gradients and quadrupole couplings", "method": {"name": "r²SCAN", "program": "our DFT code", "known_error": "In our tests on 74 crystals, 83 quadrupole couplings of various elements lay typically 10% from the measured ones, and within 25% four times in five, though small ones can be far off."}, "notes": ["The gradients are for atoms at rest. Vzz is the tensor's principal value of largest size. A coupling is the size of eQVzz/h, for the isotope's tabulated quadrupole moment Q (Stone, IAEA, INDC(NDS)-0833, 2021). A site's number counts its element's sites in the structure's order."], "caution": "Some of these results are doubtful; see the notes after them.", "values": {"sites": {"Pd1": {"Vzz_1e21_V_per_m2": -1.04, "asymmetry": 0.0, "isotope": "105Pd", "quadrupole_coupling_size_MHz": 16.5, "highest_NQR_line_MHz": 4.96}, "Pd2": {"Vzz_1e21_V_per_m2": -1.55, "asymmetry": 0.0, "isotope": "105Pd", "quadrupole_coupling_size_MHz": 24.7, "highest_NQR_line_MHz": 7.41}, "Pd3": {"Vzz_1e21_V_per_m2": -0.37, "asymmetry": 0.0, "isotope": "105Pd", "quadrupole_coupling_size_MHz": 5.98, "highest_NQR_line_MHz": 1.79}, "Cu": {"Vzz_1e21_V_per_m2": 0.83, "asymmetry": 0.0, "Vzz_axis": "along c (towards a neighbouring Zn)", "isotope": "63Cu", "quadrupole_coupling_size_MHz": 4.41, "highest_NQR_line_MHz": 2.21}, "Zn1": {"Vzz_1e21_V_per_m2": 0.81, "asymmetry": 0.0, "isotope": "67Zn", "quadrupole_coupling_size_MHz": 2.39, "highest_NQR_line_MHz": 0.717}, "Zn2": {"Vzz_1e21_V_per_m2": 0.13, "asymmetry": 0.0, "isotope": "67Zn", "quadrupole_coupling_size_MHz": 0.374, "highest_NQR_line_MHz": 0.112}}}, "structure": {"cell": {"a": 3.064, "c": 14.655}, "sites": [["Pd", "1a", 0, 0, 0], ["Pd", "2g", 0, 0, 0.2011], ["Pd", "2g", 0, 0, 0.4011], ["Cu", "1d", 0.5, 0.5, 0.5], ["Zn", "2h", 0.5, 0.5, 0.1009], ["Zn", "2h", 0.5, 0.5, 0.3045]], "relaxed_in": "r²SCAN", "starting_structure": "a calculated one from the Alexandria database"}, "ground_state": {"method": "r²SCAN", "program": "our DFT code", "energy_above_hull_meV_per_atom": 12, "magnetic_order": "none"}, "notes_on_the_results": {"notes": ["At Cu, a coarser mesh of k-points changes the gradient by 10%.", "By Löwdin's projections, Cu's d orbitals hold 9.81 electrons, and dxy + dx²−y² − (dxz + dyz)/2 − dz² is +0.01, with z along the axis of Vzz. These counts move charge from anions to cations, so they compare only between sites with like neighbours, and to about 0.03 electron. A positive imbalance makes Vzz more positive, but uneven p orbitals, which aren't counted, often outweigh it.", "The gradient at Pd1, Pd2 and Pd3 is what is left of large parts that cancel. In our repeats of gradients over 0.3 × 10²¹ V/m² that passed our other checks, our DFT code's and VASP's sizes differed by over a quarter at 3 of 36 sites of Pd and 12 of 55 of Pt.", "At Pd1, Pd2, Pd3, Zn1 and Zn2, a coarser mesh of k-points may change the gradient by up to a quarter, or by 0.04 × 10²¹ V/m² where it is small."]}, "run_times": {"this_property": ["Our DFT code, r²SCAN single point with electric field gradients (10 atoms, 2,888 k-points): 21 s on 16 vCPUs (AMD EPYC).", "Our DFT code, r²SCAN single point with electric field gradients (10 atoms, 1,350 k-points): 46 s on 4 vCPUs (AMD EPYC).", "Our DFT code, r²SCAN single point (10 atoms, 676 k-points): 34 s on 4 vCPUs (AMD EPYC).", "Together these used 11 vCPU-minutes."]}}